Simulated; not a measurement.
{"material": "amorphous Mg₀.₆Al₀.₄O₀.₈₇N₀.₂₂ on 4H-SiC", "family": "amorphous insulators on GaN and silicon carbide", "design": {"channel": "4H-SiC", "host": "Mg", "guest": "Al", "share": 0.4, "nitrogen": 0.2}, "what": "one periodic stack of amorphous Mg₀.₆Al₀.₄O₀.₈₇N₀.₂₂ and 4H-SiC(0001), with two interfaces", "formula": "Al24Mg36C120H24N16O60Si120", "method": "Quenched from the melt with the learned potential PET-MAD, and partly relaxed in r²SCAN with the channel's inner planes held. The barriers use this stack's line-up, HSE06 edges for the channel, and dielectric-dependent PBE0 edges for the vibrating glass. The channel is two mirrored halves, whose backs are capped with hydrogen and face each other across a gap.", "check_against_measurements": {"summary": "Barriers for holes were compared with 18 photoemission values from three groups, mostly of simple oxides on GaN. A change of insulator within one group's values was 0.63 eV off, against 1.03 eV for predicting no change, but among the metal oxides alone it was hardly better than predicting no change. Barriers for electrons failed the same check (1.6 eV off, no better than no change), and oxynitrides, the interface's own dipole and the other properties are unchecked.", "properties": {"barrier for holes": {"bar": "missed, with an error in a change of 0.63 eV, where 0.5 was allowed and predicting no change gives 1.03", "least_change_taken_as_resolved": "0.65 eV"}}, "failed": {"barrier for electrons": "an error in a change of 1.63 eV, against a bar of 0.50 and 1.60 for predicting no change"}}, "known_limit": "Against 12 measured cases on GaN and SiC, ten of this method's conduction edges were within about 0.8 eV, as often high as low. MgO's was about 3 eV too low, and that of an oxide of Al and Ti 1.5 eV too high. So a change in the barrier for electrons between insulators was no better than predicting none.", "caveats": ["By our own rule, a cell is partly crystallised if its cations' strongest Bragg peak is over half a perfect crystal's. Glassy ones have 0.15 to 0.4 of it, and some lie between.", "The hybrid's gaps of these glasses can miss those of real films by about 2 eV either way. Silica's is 9.9 eV against a measured 8.9 (Afanas'ev and Stesmans, 2000), and MgO's barriers on GaN are 2.3 eV for holes and 0.1 for electrons, against a measured 1.2 and 2.8 (Supardan and colleagues, 2019)."], "why_null": "On GaN, this method put the conduction edge about 3 eV too low for MgO, and 1.5 eV too high for an oxide of Al and Ti, so it gives no barrier for electrons for insulators like those.", "quench_ps": 13.8, "partly_crystallised": false, "strongest_bragg_peak_of_the_cations": 0.359, "barriers_ev": {"electrons": null, "holes": 1.181}, "r2scan_gap_at_one_k_point_ev": 1.693, "largest_force_left_ev_angstrom": 0.111, "structure_from_learned_potential": {"lattice_angstrom": [[9.228, 5.328, 0.0], [-9.228, 5.328, 0.0], [0.0, 0.0, 45.23]], "sites_fractional": [["Si", 0.0056, 0.502, 0.6061], ["Si", 0.1714, 0.8358, 0.6058], ["Si", 0.0017, 0.0058, 0.605], ["Si", 0.1695, 0.3376, 0.6052], ["Si", 0.3356, 0.6688, 0.6059], ["Si", 0.338, 0.1733, 0.6045], ["Si", 0.5049, 0.5052, 0.6045], ["Si", 0.6734, 0.8388, 0.6061], ["Si", 0.5056, 0.0058, 0.6065], ["Si", 0.6711, 0.3403, 0.6059], ["Si", 0.8353, 0.6695, 0.6054], ["Si", 0.8374, 0.1707, 0.6067], ["C", 0.17, 0.6693, 0.5921], ["C", 0.3372, 0.0036, 0.5925], ["C", 0.1695, 0.1697, 0.5915], ["C", 0.3378, 0.5047, 0.5917], ["C", 0.5039, 0.8369, 0.5933], ["C", 0.5047, 0.3384, 0.5914], ["C", 0.6708, 0.6715, 0.5917], ["C", 0.8354, 0.0031, 0.5915], ["C", 0.6695, 0.1718, 0.5927], ["C", 0.8386, 0.5042, 0.5925], ["C", 0.0034, 0.8368, 0.5929], ["C", 0.0024, 0.3366, 0.5916], ["Si", 0.167, 0.6667, 0.5501], ["Si", 0.334, 0.0005, 0.5502], ["Si", 0.1667, 0.167, 0.5499], ["Si", 0.3339, 0.5009, 0.55], ["Si", 0.5007, 0.834, 0.5505], ["Si", 0.5008, 0.3341, 0.5498], ["Si", 0.6673, 0.6677, 0.5499], ["Si", 0.8335, 0.0005, 0.55], ["Si", 0.6671, 0.1676, 0.5505], ["Si", 0.8343, 0.5003, 0.5503], ["Si", 0.0004, 0.8338, 0.5503], ["Si", 0.0, 0.3338, 0.5502], ["C", 0.1667, 0.5, 0.5364], ["C", 0.3333, 0.8333, 0.5364], ["C", 0.1667, 1.0, 0.5364], ["C", 0.3333, 0.3333, 0.5364], ["C", 0.5, 0.6667, 0.5364], ["C", 0.5, 0.1667, 0.5364], ["C", 0.6667, 0.5, 0.5364], ["C", 0.8333, 0.8333, 0.5364], ["C", 0.6667, 1.0, 0.5364], ["C", 0.8333, 0.3333, 0.5364], ["C", 0.0, 0.6667, 0.5364], ["C", 0.0, 0.1667, 0.5364], ["Si", 0.1667, 0.5, 0.4946], ["Si", 0.3333, 0.8333, 0.4946], ["Si", 0.1667, 1.0, 0.4946], ["Si", 0.3333, 0.3333, 0.4946], ["Si", 0.5, 0.6667, 0.4946], ["Si", 0.5, 0.1667, 0.4946], ["Si", 0.6667, 0.5, 0.4946], ["Si", 0.8333, 0.8333, 0.4946], ["Si", 0.6667, 1.0, 0.4946], ["Si", 0.8333, 0.3333, 0.4946], ["Si", 0.0, 0.6667, 0.4946], ["Si", 0.0, 0.1667, 0.4946], ["C", 0.1667, 0.6667, 0.4806], ["C", 0.3333, 0.0, 0.4806], ["C", 0.1667, 0.1667, 0.4806], ["C", 0.3333, 0.5, 0.4806], ["C", 0.5, 0.8333, 0.4806], ["C", 0.5, 0.3333, 0.4806], ["C", 0.6667, 0.6667, 0.4806], ["C", 0.8333, 0.0, 0.4806], ["C", 0.6667, 0.1667, 0.4806], ["C", 0.8333, 0.5, 0.4806], ["C", 0.0, 0.8333, 0.4806], ["C", 0.0, 0.3333, 0.4806], ["Si", 0.1667, 0.6667, 0.4389], ["Si", 0.3333, 0.0, 0.4389], ["Si", 0.1667, 0.1667, 0.4389], ["Si", 0.3333, 0.5, 0.4389], ["Si", 0.5, 0.8333, 0.4389], ["Si", 0.5, 0.3333, 0.4389], ["Si", 0.6667, 0.6667, 0.4389], ["Si", 0.8333, 0.0, 0.4389], ["Si", 0.6667, 0.1667, 0.4389], ["Si", 0.8333, 0.5, 0.4389], ["Si", 0.0, 0.8333, 0.4389], ["Si", 0.0, 0.3333, 0.4389], ["C", 1.0, 0.5, 0.4251], ["C", 0.1667, 0.8333, 0.4251], ["C", 0.0, 0.0, 0.4251], ["C", 0.1667, 0.3333, 0.4251], ["C", 0.3333, 0.6667, 0.4251], ["C", 0.3333, 0.1667, 0.4251], ["C", 0.5, 0.5, 0.4251], ["C", 0.6667, 0.8333, 0.4251], ["C", 0.5, 1.0, 0.4251], ["C", 0.6667, 0.3333, 0.4251], ["C", 0.8333, 0.6667, 0.4251], ["C", 0.8333, 0.1667, 0.4251], ["Si", 1.0, 0.5, 0.3832], ["Si", 0.1667, 0.8333, 0.3832], ["Si", 0.0, 0.0, 0.3832], ["Si", 0.1667, 0.3333, 0.3832], ["Si", 0.3333, 0.6667, 0.3832], ["Si", 0.3333, 0.1667, 0.3832], ["Si", 0.5, 0.5, 0.3832], ["Si", 0.6667, 0.8333, 0.3832], ["Si", 0.5, 1.0, 0.3832], ["Si", 0.6667, 0.3333, 0.3832], ["Si", 0.8333, 0.6667, 0.3832], ["Si", 0.8333, 0.1667, 0.3832], ["C", 0.1667, 0.6667, 0.3693], ["C", 0.3333, 0.0, 0.3693], ["C", 0.1667, 0.1667, 0.3693], ["C", 0.3333, 0.5, 0.3693], ["C", 0.5, 0.8333, 0.3693], ["C", 0.5, 0.3333, 0.3693], ["C", 0.6667, 0.6667, 0.3693], ["C", 0.8333, 0.0, 0.3693], ["C", 0.6667, 0.1667, 0.3693], ["C", 0.8333, 0.5, 0.3693], ["C", 0.0, 0.8333, 0.3693], ["C", 0.0, 0.3333, 0.3693], ["H", 0.1667, 0.6667, 0.3456], ["H", 0.3333, 0.0, 0.3456], ["H", 0.1667, 0.1667, 0.3456], ["H", 0.3333, 0.5, 0.3456], ["H", 0.5, 0.8333, 0.3456], ["H", 0.5, 0.3333, 0.3456], ["H", 0.6667, 0.6667, 0.3456], ["H", 0.8333, 0.0, 0.3456], ["H", 0.6667, 0.1667, 0.3456], ["H", 0.8333, 0.5, 0.3456], ["H", 0.0, 0.8333, 0.3456], ["H", 0.0, 0.3333, 0.3456], ["Si", 0.9945, 0.4988, 0.9998], ["Si", 0.1647, 0.8292, 0.9992], ["Si", 0.0006, 0.9989, 0.998], ["Si", 0.165, 0.3356, 0.9989], ["Si", 0.3339, 0.6654, 0.0019], ["Si", 0.3337, 0.1659, 0.9989], ["Si", 0.5013, 0.4995, 0.0004], ["Si", 0.6687, 0.8356, 0.9995], ["Si", 0.5026, 0.9976, 0.9997], ["Si", 0.6627, 0.3334, 0.0021], ["Si", 0.8325, 0.6683, 0.9997], ["Si", 0.8365, 0.1706, 0.9991], ["C", 0.165, 0.6645, 0.0139], ["C", 0.3337, 0.9974, 0.0126], ["C", 0.166, 0.1674, 0.012], ["C", 0.3334, 0.498, 0.0138], ["C", 0.5013, 0.8328, 0.014], ["C", 0.497, 0.3321, 0.0145], ["C", 0.6664, 0.6686, 0.0139], ["C", 0.8352, 0.0013, 0.0129], ["C", 0.6662, 0.1663, 0.0137], ["C", 0.8307, 0.5002, 0.0144], ["C", 0.0012, 0.8343, 0.0133], ["C", 0.0005, 0.3355, 0.014], ["Si", 0.1659, 0.6662, 0.0557], ["Si", 0.3333, 0.9994, 0.0551], ["Si", 0.1662, 0.1668, 0.0549], ["Si", 0.333, 0.4991, 0.0558], ["Si", 0.5005, 0.8335, 0.0559], ["Si", 0.4992, 0.333, 0.056], ["Si", 0.6669, 0.6674, 0.0556], ["Si", 0.834, 0.0002, 0.0552], ["Si", 0.6666, 0.1665, 0.0557], ["Si", 0.8332, 0.5002, 0.0559], ["Si", 0.0003, 0.8338, 0.0553], ["Si", 0.0001, 0.3337, 0.0556], ["C", 0.1667, 0.5, 0.0695], ["C", 0.3333, 0.8333, 0.0695], ["C", 0.1667, 1.0, 0.0695], ["C", 0.3333, 0.3333, 0.0695], ["C", 0.5, 0.6667, 0.0695], ["C", 0.5, 0.1667, 0.0695], ["C", 0.6667, 0.5, 0.0695], ["C", 0.8333, 0.8333, 0.0695], ["C", 0.6667, 1.0, 0.0695], ["C", 0.8333, 0.3333, 0.0695], ["C", 0.0, 0.6667, 0.0695], ["C", 0.0, 0.1667, 0.0695], ["Si", 0.1667, 0.5, 0.1113], ["Si", 0.3333, 0.8333, 0.1113], ["Si", 0.1667, 1.0, 0.1113], ["Si", 0.3333, 0.3333, 0.1113], ["Si", 0.5, 0.6667, 0.1113], ["Si", 0.5, 0.1667, 0.1113], ["Si", 0.6667, 0.5, 0.1113], ["Si", 0.8333, 0.8333, 0.1113], ["Si", 0.6667, 1.0, 0.1113], ["Si", 0.8333, 0.3333, 0.1113], ["Si", 0.0, 0.6667, 0.1113], ["Si", 0.0, 0.1667, 0.1113], ["C", 0.1667, 0.6667, 0.1253], ["C", 0.3333, 0.0, 0.1253], ["C", 0.1667, 0.1667, 0.1253], ["C", 0.3333, 0.5, 0.1253], ["C", 0.5, 0.8333, 0.1253], ["C", 0.5, 0.3333, 0.1253], ["C", 0.6667, 0.6667, 0.1253], ["C", 0.8333, 0.0, 0.1253], ["C", 0.6667, 0.1667, 0.1253], ["C", 0.8333, 0.5, 0.1253], ["C", 0.0, 0.8333, 0.1253], ["C", 0.0, 0.3333, 0.1253], ["Si", 0.1667, 0.6667, 0.167], ["Si", 0.3333, 0.0, 0.167], ["Si", 0.1667, 0.1667, 0.167], ["Si", 0.3333, 0.5, 0.167], ["Si", 0.5, 0.8333, 0.167], ["Si", 0.5, 0.3333, 0.167], ["Si", 0.6667, 0.6667, 0.167], ["Si", 0.8333, 0.0, 0.167], ["Si", 0.6667, 0.1667, 0.167], ["Si", 0.8333, 0.5, 0.167], ["Si", 0.0, 0.8333, 0.167], ["Si", 0.0, 0.3333, 0.167], ["C", 1.0, 0.5, 0.1808], ["C", 0.1667, 0.8333, 0.1808], ["C", 0.0, 0.0, 0.1808], ["C", 0.1667, 0.3333, 0.1808], ["C", 0.3333, 0.6667, 0.1808], ["C", 0.3333, 0.1667, 0.1808], ["C", 0.5, 0.5, 0.1808], ["C", 0.6667, 0.8333, 0.1808], ["C", 0.5, 1.0, 0.1808], ["C", 0.6667, 0.3333, 0.1808], ["C", 0.8333, 0.6667, 0.1808], ["C", 0.8333, 0.1667, 0.1808], ["Si", 1.0, 0.5, 0.2227], ["Si", 0.1667, 0.8333, 0.2227], ["Si", 0.0, 0.0, 0.2227], ["Si", 0.1667, 0.3333, 0.2227], ["Si", 0.3333, 0.6667, 0.2227], ["Si", 0.3333, 0.1667, 0.2227], ["Si", 0.5, 0.5, 0.2227], ["Si", 0.6667, 0.8333, 0.2227], ["Si", 0.5, 1.0, 0.2227], ["Si", 0.6667, 0.3333, 0.2227], ["Si", 0.8333, 0.6667, 0.2227], ["Si", 0.8333, 0.1667, 0.2227], ["C", 0.1667, 0.6667, 0.2366], ["C", 0.3333, 0.0, 0.2366], ["C", 0.1667, 0.1667, 0.2366], ["C", 0.3333, 0.5, 0.2366], ["C", 0.5, 0.8333, 0.2366], ["C", 0.5, 0.3333, 0.2366], ["C", 0.6667, 0.6667, 0.2366], ["C", 0.8333, 0.0, 0.2366], ["C", 0.6667, 0.1667, 0.2366], ["C", 0.8333, 0.5, 0.2366], ["C", 0.0, 0.8333, 0.2366], ["C", 0.0, 0.3333, 0.2366], ["H", 0.1667, 0.6667, 0.2603], ["H", 0.3333, 0.0, 0.2603], ["H", 0.1667, 0.1667, 0.2603], ["H", 0.3333, 0.5, 0.2603], ["H", 0.5, 0.8333, 0.2603], ["H", 0.5, 0.3333, 0.2603], ["H", 0.6667, 0.6667, 0.2603], ["H", 0.8333, 0.0, 0.2603], ["H", 0.6667, 0.1667, 0.2603], ["H", 0.8333, 0.5, 0.2603], ["H", 0.0, 0.8333, 0.2603], ["H", 0.0, 0.3333, 0.2603], ["O", 0.4887, 0.6505, 0.7403], ["Mg", 0.7572, 0.3132, 0.8841], ["O", 0.5435, 0.1726, 0.7509], ["Al", 0.896, 0.8817, 0.8244], ["Mg", 0.0114, 0.2114, 0.8287], ["O", 0.5158, 0.504, 0.9642], ["O", 0.6073, 0.3501, 0.7996], ["O", 0.2782, 0.0137, 0.7872], ["O", 0.7721, 0.9395, 0.8378], ["N", 0.8372, 0.1805, 0.9616], ["Mg", 0.4871, 0.9644, 0.8405], ["Al", 0.1877, 0.4979, 0.6662], ["O", 0.8265, 0.6657, 0.6423], ["O", 0.3581, 0.8692, 0.7506], ["Mg", 0.5831, 0.7293, 0.8375], ["Mg", 0.7245, 0.3282, 0.7246], ["Mg", 0.5086, 0.6691, 0.9401], ["N", 0.856, 0.475, 0.8506], ["Mg", 0.4828, 0.0202, 0.7183], ["O", 0.4282, 0.7645, 0.8492], ["O", 0.6731, 0.4745, 0.7403], ["O", 0.214, 0.237, 0.8452], ["O", 0.1577, 0.352, 0.962], ["Mg", 0.1508, 0.8041, 0.77], ["Mg", 0.7792, 0.0644, 0.8751], ["Mg", 0.1852, 0.0293, 0.9344], ["Al", 0.4415, 0.0213, 0.776], ["N", 0.3437, 0.4876, 0.8779], ["Mg", 0.6556, 0.8192, 0.725], ["O", 0.1909, 0.5092, 0.7514], ["Mg", 0.8394, 0.3359, 0.6669], ["Mg", 0.5122, 0.682, 0.6684], ["Mg", 0.5103, 0.1878, 0.6684], ["O", 0.3302, 0.6668, 0.6431], ["Mg", 0.7554, 0.0411, 0.7916], ["Al", 0.526, 0.5075, 0.8851], ["O", 0.4706, 0.7808, 0.9107], ["Mg", 0.0188, 0.4328, 0.7831], ["O", 0.4982, 0.3597, 0.6857], ["O", 0.1397, 0.4407, 0.8266], ["O", 0.1682, 0.6184, 0.6959], ["Al", 0.8114, 0.6332, 0.7215], ["Mg", 0.1768, 0.016, 0.6624], ["O", 0.6574, 0.605, 0.8582], ["Mg", 0.3415, 0.84, 0.6672], ["O", 0.5608, 0.0139, 0.8005], ["O", 0.6676, 0.8443, 0.9623], ["Mg", 0.9465, 0.6548, 0.8232], ["N", 0.9708, 0.7766, 0.7432], ["O", 0.3453, 0.5013, 0.6858], ["O", 0.1608, 0.6441, 0.8637], ["O", 0.3186, 0.9821, 0.8488], ["O", 0.9408, 0.2732, 0.8696], ["O", 0.5093, 0.0082, 0.6436], ["Mg", 0.3687, 0.5053, 0.7693], ["Al", 0.0714, 0.4563, 0.721], ["O", 0.0006, 0.8484, 0.6833], ["Mg", 0.1898, 0.0251, 0.8281], ["N", 0.6973, 0.6804, 0.6935], ["Al", 0.3381, 0.3495, 0.6638], ["Al", 0.5408, 0.3324, 0.764], ["O", 0.3402, 0.1619, 0.9632], ["Mg", 0.4384, 0.1202, 0.8789], ["N", 0.8397, 0.1678, 0.6437], ["Al", 0.0196, 0.4581, 0.8566], ["O", 0.1449, 0.1655, 0.9102], ["O", 0.8748, 0.2472, 0.8033], ["N", 0.3687, 0.3153, 0.7488], ["Al", 0.9403, 0.9401, 0.7614], ["O", 0.3309, 0.6565, 0.9652], ["Al", 0.2651, 0.282, 0.8848], ["N", 0.7948, 0.976, 0.7517], ["O", 0.657, 0.3386, 0.9647], ["O", 0.8056, 0.997, 0.9146], ["O", 0.0248, 0.3353, 0.6898], ["O", 0.9865, 0.761, 0.9101], ["Mg", 0.9994, 0.1601, 0.9372], ["O", 0.3448, 0.1839, 0.641], ["Al", 0.3284, 0.66, 0.8851], ["O", 0.1551, 0.8121, 0.9624], ["O", 0.1944, 0.6027, 0.9159], ["Mg", 0.2501, 0.6668, 0.8242], ["Al", 0.6744, 0.5103, 0.9444], ["Mg", 0.8455, 0.1431, 0.7234], ["Al", 0.101, 0.9079, 0.7165], ["Mg", 0.6312, 0.5274, 0.8166], ["N", 0.1745, 0.3419, 0.6423], ["N", 0.6747, 0.1662, 0.6945], ["O", 0.0159, 0.5083, 0.6433], ["O", 0.8282, 0.5163, 0.6913], ["O", 0.6746, 0.357, 0.6428], ["N", 0.3234, 0.9856, 0.9117], ["Mg", 0.3364, 0.8261, 0.9342], ["Al", 0.8063, 0.3299, 0.945], ["O", 0.8059, 0.7141, 0.8059], ["O", 0.5156, 0.8574, 0.692], ["N", 0.9879, 0.4993, 0.9606], ["N", 0.2977, 0.0176, 0.7002], ["O", 0.6813, 0.839, 0.6433], ["Mg", 0.8327, 0.616, 0.8823], ["Al", 0.9888, 0.67, 0.9435], ["Mg", 0.7225, 0.2806, 0.8226], ["O", 0.6354, 0.6062, 0.9159], ["O", 0.1884, 0.1967, 0.6852], ["O", 0.1104, 0.0585, 0.7372], ["Al", 0.0107, 0.1827, 0.6645], ["Al", 0.6835, 0.0293, 0.6691], ["Mg", 0.497, 0.4973, 0.7177], ["O", 0.0931, 0.6464, 0.7972], ["O", 0.5142, 0.9899, 0.9627], ["Al", 0.8369, 0.8472, 0.6698], ["O", 0.8433, 0.0119, 0.6869], ["O", 0.9087, 0.358, 0.7407], ["O", 0.6314, 0.1433, 0.8595], ["Al", 0.3035, 0.4351, 0.8374], ["O", 0.1772, 0.836, 0.6426], ["O", 0.7843, 0.4586, 0.9177], ["Al", 0.6726, 0.5139, 0.667], ["Mg", 0.4819, 0.1348, 0.9396], ["Mg", 0.1653, 0.8464, 0.8797], ["O", 0.452, 0.3131, 0.8876], ["Mg", 0.2124, 0.151, 0.7751], ["Al", 0.6887, 0.0224, 0.9405], ["Mg", 0.3404, 0.6964, 0.73], ["O", 0.5128, 0.5075, 0.6413], ["Mg", 0.8347, 0.8353, 0.9351], ["O", 0.0152, 0.8451, 0.8466], ["N", 0.4429, 0.5395, 0.8108], ["Al", 0.2809, 0.1813, 0.7173], ["Mg", 0.0024, 0.6686, 0.6666], ["N", 0.8311, 0.6666, 0.9621], ["Al", 0.1624, 0.513, 0.9486], ["N", 0.0216, 0.0337, 0.7989], ["O", 0.9993, 0.0108, 0.6418], ["O", 0.6785, 0.1769, 0.9198], ["O", 0.0033, 0.9975, 0.9611]]}, "structure_after_r2scan": {"lattice_angstrom": [[9.228, 5.328, 0.0], [-9.228, 5.328, 0.0], [0.0, 0.0, 45.23]], "sites_fractional": [["Si", 0.0029, 0.4996, 0.6065], ["Si", 0.1687, 0.8333, 0.6062], ["Si", 0.999, 0.0028, 0.6054], ["Si", 0.1669, 0.335, 0.6057], ["Si", 0.3331, 0.6663, 0.6063], ["Si", 0.3352, 0.1705, 0.605], ["Si", 0.5018, 0.5023, 0.605], ["Si", 0.6708, 0.8361, 0.6064], ["Si", 0.503, 0.0032, 0.6069], ["Si", 0.6682, 0.3375, 0.6063], ["Si", 0.8323, 0.6668, 0.6058], ["Si", 0.835, 0.1683, 0.6073], ["C", 0.1677, 0.6672, 0.5923], ["C", 0.3349, 0.0013, 0.5928], ["C", 0.167, 0.1673, 0.5917], ["C", 0.3352, 0.5023, 0.5919], ["C", 0.5014, 0.8345, 0.5935], ["C", 0.5019, 0.3358, 0.5917], ["C", 0.6679, 0.6688, 0.592], ["C", 0.8332, 0.0009, 0.5917], ["C", 0.6673, 0.1694, 0.593], ["C", 0.8358, 0.5017, 0.5927], ["C", 0.0008, 0.8341, 0.5931], ["C", 0.0002, 0.3343, 0.5918], ["Si", 0.1669, 0.6665, 0.5504], ["Si", 0.3339, 0.0003, 0.5506], ["Si", 0.1665, 0.1668, 0.5502], ["Si", 0.3338, 0.5007, 0.5503], ["Si", 0.5006, 0.8337, 0.5508], ["Si", 0.5006, 0.3338, 0.5501], ["Si", 0.6671, 0.6675, 0.5502], ["Si", 0.8333, 0.0003, 0.5503], ["Si", 0.6669, 0.1675, 0.5509], ["Si", 0.8341, 0.5001, 0.5506], ["Si", 0.0002, 0.8336, 0.5506], ["Si", 0.9998, 0.3336, 0.5505], ["C", 0.1667, 0.5, 0.5364], ["C", 0.3333, 0.8333, 0.5364], ["C", 0.1667, 1.0, 0.5364], ["C", 0.3333, 0.3333, 0.5364], ["C", 0.5, 0.6667, 0.5364], ["C", 0.5, 0.1667, 0.5364], ["C", 0.6667, 0.5, 0.5364], ["C", 0.8333, 0.8333, 0.5364], ["C", 0.6667, 1.0, 0.5364], ["C", 0.8333, 0.3333, 0.5364], ["C", 0.0, 0.6667, 0.5364], ["C", 0.0, 0.1667, 0.5364], ["Si", 0.1667, 0.5, 0.4946], ["Si", 0.3333, 0.8333, 0.4946], ["Si", 0.1667, 1.0, 0.4946], ["Si", 0.3333, 0.3333, 0.4946], ["Si", 0.5, 0.6667, 0.4946], ["Si", 0.5, 0.1667, 0.4946], ["Si", 0.6667, 0.5, 0.4946], ["Si", 0.8333, 0.8333, 0.4946], ["Si", 0.6667, 1.0, 0.4946], ["Si", 0.8333, 0.3333, 0.4946], ["Si", 0.0, 0.6667, 0.4946], ["Si", 0.0, 0.1667, 0.4946], ["C", 0.1667, 0.6667, 0.4806], ["C", 0.3333, 0.0, 0.4806], ["C", 0.1667, 0.1667, 0.4806], ["C", 0.3333, 0.5, 0.4806], ["C", 0.5, 0.8333, 0.4806], ["C", 0.5, 0.3333, 0.4806], ["C", 0.6667, 0.6667, 0.4806], ["C", 0.8333, 0.0, 0.4806], ["C", 0.6667, 0.1667, 0.4806], ["C", 0.8333, 0.5, 0.4806], ["C", 0.0, 0.8333, 0.4806], ["C", 0.0, 0.3333, 0.4806], ["Si", 0.1667, 0.6667, 0.4389], ["Si", 0.3333, 0.0, 0.4389], ["Si", 0.1667, 0.1667, 0.4389], ["Si", 0.3333, 0.5, 0.4389], ["Si", 0.5, 0.8333, 0.4389], ["Si", 0.5, 0.3333, 0.4389], ["Si", 0.6667, 0.6667, 0.4389], ["Si", 0.8333, 0.0, 0.4389], ["Si", 0.6667, 0.1667, 0.4389], ["Si", 0.8333, 0.5, 0.4389], ["Si", 0.0, 0.8333, 0.4389], ["Si", 0.0, 0.3333, 0.4389], ["C", 1.0, 0.5, 0.4251], ["C", 0.1667, 0.8333, 0.4251], ["C", 0.0, 0.0, 0.4251], ["C", 0.1667, 0.3333, 0.4251], ["C", 0.3333, 0.6667, 0.4251], ["C", 0.3333, 0.1667, 0.4251], ["C", 0.5, 0.5, 0.4251], ["C", 0.6667, 0.8333, 0.4251], ["C", 0.5, 1.0, 0.4251], ["C", 0.6667, 0.3333, 0.4251], ["C", 0.8333, 0.6667, 0.4251], ["C", 0.8333, 0.1667, 0.4251], ["Si", 1.0, 0.5, 0.3832], ["Si", 0.1667, 0.8333, 0.3832], ["Si", 0.0, 0.0, 0.3832], ["Si", 0.1667, 0.3333, 0.3832], ["Si", 0.3333, 0.6667, 0.3832], ["Si", 0.3333, 0.1667, 0.3832], ["Si", 0.5, 0.5, 0.3832], ["Si", 0.6667, 0.8333, 0.3832], ["Si", 0.5, 1.0, 0.3832], ["Si", 0.6667, 0.3333, 0.3832], ["Si", 0.8333, 0.6667, 0.3832], ["Si", 0.8333, 0.1667, 0.3832], ["C", 0.1667, 0.6667, 0.3693], ["C", 0.3333, 0.0, 0.3693], ["C", 0.1667, 0.1667, 0.3693], ["C", 0.3333, 0.5, 0.3693], ["C", 0.5, 0.8333, 0.3693], ["C", 0.5, 0.3333, 0.3693], ["C", 0.6667, 0.6667, 0.3693], ["C", 0.8333, 0.0, 0.3693], ["C", 0.6667, 0.1667, 0.3693], ["C", 0.8333, 0.5, 0.3693], ["C", 0.0, 0.8333, 0.3693], ["C", 0.0, 0.3333, 0.3693], ["H", 0.1667, 0.6667, 0.3456], ["H", 0.3333, 0.0, 0.3456], ["H", 0.1667, 0.1667, 0.3456], ["H", 0.3333, 0.5, 0.3456], ["H", 0.5, 0.8333, 0.3456], ["H", 0.5, 0.3333, 0.3456], ["H", 0.6667, 0.6667, 0.3456], ["H", 0.8333, 0.0, 0.3456], ["H", 0.6667, 0.1667, 0.3456], ["H", 0.8333, 0.5, 0.3456], ["H", 0.0, 0.8333, 0.3456], ["H", 0.0, 0.3333, 0.3456], ["Si", 0.9927, 0.496, 0.0], ["Si", 0.1624, 0.827, 0.9994], ["Si", 0.9987, 0.9966, 0.9983], ["Si", 0.1636, 0.3334, 0.9992], ["Si", 0.3318, 0.6633, 0.0019], ["Si", 0.3318, 0.1638, 0.9989], ["Si", 0.4995, 0.4972, 0.0005], ["Si", 0.6661, 0.833, 0.9997], ["Si", 0.5002, 0.9955, 0.9998], ["Si", 0.661, 0.3309, 0.0022], ["Si", 0.83, 0.6655, 0.9997], ["Si", 0.8344, 0.1679, 0.9992], ["C", 0.1633, 0.6625, 0.0139], ["C", 0.3314, 0.9953, 0.0126], ["C", 0.1645, 0.1654, 0.0121], ["C", 0.3321, 0.4965, 0.0138], ["C", 0.4989, 0.8306, 0.014], ["C", 0.4956, 0.3299, 0.0145], ["C", 0.6646, 0.6665, 0.0139], ["C", 0.8331, 0.9989, 0.0129], ["C", 0.6644, 0.1641, 0.0137], ["C", 0.829, 0.4979, 0.0145], ["C", 0.9988, 0.8317, 0.0134], ["C", 0.9987, 0.3328, 0.0141], ["Si", 0.1658, 0.666, 0.0556], ["Si", 0.3331, 0.9991, 0.055], ["Si", 0.1661, 0.1667, 0.0547], ["Si", 0.333, 0.4989, 0.0556], ["Si", 0.5002, 0.8332, 0.0557], ["Si", 0.499, 0.3328, 0.0558], ["Si", 0.6667, 0.6672, 0.0555], ["Si", 0.8338, 1.0, 0.055], ["Si", 0.6664, 0.1663, 0.0555], ["Si", 0.833, 0.4999, 0.0558], ["Si", 0.0, 0.8336, 0.0552], ["Si", 0.9999, 0.3335, 0.0555], ["C", 0.1667, 0.5, 0.0695], ["C", 0.3333, 0.8333, 0.0695], ["C", 0.1667, 1.0, 0.0695], ["C", 0.3333, 0.3333, 0.0695], ["C", 0.5, 0.6667, 0.0695], ["C", 0.5, 0.1667, 0.0695], ["C", 0.6667, 0.5, 0.0695], ["C", 0.8333, 0.8333, 0.0695], ["C", 0.6667, 1.0, 0.0695], ["C", 0.8333, 0.3333, 0.0695], ["C", 0.0, 0.6667, 0.0695], ["C", 0.0, 0.1667, 0.0695], ["Si", 0.1667, 0.5, 0.1113], ["Si", 0.3333, 0.8333, 0.1113], ["Si", 0.1667, 1.0, 0.1113], ["Si", 0.3333, 0.3333, 0.1113], ["Si", 0.5, 0.6667, 0.1113], ["Si", 0.5, 0.1667, 0.1113], ["Si", 0.6667, 0.5, 0.1113], ["Si", 0.8333, 0.8333, 0.1113], ["Si", 0.6667, 1.0, 0.1113], ["Si", 0.8333, 0.3333, 0.1113], ["Si", 0.0, 0.6667, 0.1113], ["Si", 0.0, 0.1667, 0.1113], ["C", 0.1667, 0.6667, 0.1253], ["C", 0.3333, 0.0, 0.1253], ["C", 0.1667, 0.1667, 0.1253], ["C", 0.3333, 0.5, 0.1253], ["C", 0.5, 0.8333, 0.1253], ["C", 0.5, 0.3333, 0.1253], ["C", 0.6667, 0.6667, 0.1253], ["C", 0.8333, 0.0, 0.1253], ["C", 0.6667, 0.1667, 0.1253], ["C", 0.8333, 0.5, 0.1253], ["C", 0.0, 0.8333, 0.1253], ["C", 0.0, 0.3333, 0.1253], ["Si", 0.1667, 0.6667, 0.167], ["Si", 0.3333, 0.0, 0.167], ["Si", 0.1667, 0.1667, 0.167], ["Si", 0.3333, 0.5, 0.167], ["Si", 0.5, 0.8333, 0.167], ["Si", 0.5, 0.3333, 0.167], ["Si", 0.6667, 0.6667, 0.167], ["Si", 0.8333, 0.0, 0.167], ["Si", 0.6667, 0.1667, 0.167], ["Si", 0.8333, 0.5, 0.167], ["Si", 0.0, 0.8333, 0.167], ["Si", 0.0, 0.3333, 0.167], ["C", 1.0, 0.5, 0.1808], ["C", 0.1667, 0.8333, 0.1808], ["C", 0.0, 0.0, 0.1808], ["C", 0.1667, 0.3333, 0.1808], ["C", 0.3333, 0.6667, 0.1808], ["C", 0.3333, 0.1667, 0.1808], ["C", 0.5, 0.5, 0.1808], ["C", 0.6667, 0.8333, 0.1808], ["C", 0.5, 1.0, 0.1808], ["C", 0.6667, 0.3333, 0.1808], ["C", 0.8333, 0.6667, 0.1808], ["C", 0.8333, 0.1667, 0.1808], ["Si", 1.0, 0.5, 0.2227], ["Si", 0.1667, 0.8333, 0.2227], ["Si", 0.0, 0.0, 0.2227], ["Si", 0.1667, 0.3333, 0.2227], ["Si", 0.3333, 0.6667, 0.2227], ["Si", 0.3333, 0.1667, 0.2227], ["Si", 0.5, 0.5, 0.2227], ["Si", 0.6667, 0.8333, 0.2227], ["Si", 0.5, 1.0, 0.2227], ["Si", 0.6667, 0.3333, 0.2227], ["Si", 0.8333, 0.6667, 0.2227], ["Si", 0.8333, 0.1667, 0.2227], ["C", 0.1667, 0.6667, 0.2366], ["C", 0.3333, 0.0, 0.2366], ["C", 0.1667, 0.1667, 0.2366], ["C", 0.3333, 0.5, 0.2366], ["C", 0.5, 0.8333, 0.2366], ["C", 0.5, 0.3333, 0.2366], ["C", 0.6667, 0.6667, 0.2366], ["C", 0.8333, 0.0, 0.2366], ["C", 0.6667, 0.1667, 0.2366], ["C", 0.8333, 0.5, 0.2366], ["C", 0.0, 0.8333, 0.2366], ["C", 0.0, 0.3333, 0.2366], ["H", 0.1667, 0.6667, 0.2603], ["H", 0.3333, 0.0, 0.2603], ["H", 0.1667, 0.1667, 0.2603], ["H", 0.3333, 0.5, 0.2603], ["H", 0.5, 0.8333, 0.2603], ["H", 0.5, 0.3333, 0.2603], ["H", 0.6667, 0.6667, 0.2603], ["H", 0.8333, 0.0, 0.2603], ["H", 0.6667, 0.1667, 0.2603], ["H", 0.8333, 0.5, 0.2603], ["H", 0.0, 0.8333, 0.2603], ["H", 0.0, 0.3333, 0.2603], ["O", 0.482, 0.643, 0.7408], ["Mg", 0.7511, 0.3066, 0.8839], ["O", 0.5369, 0.1658, 0.7511], ["Al", 0.888, 0.8732, 0.8245], ["Mg", 0.0028, 0.2024, 0.829], ["O", 0.5135, 0.5006, 0.9643], ["O", 0.5969, 0.3403, 0.8], ["O", 0.2714, 0.0056, 0.7874], ["O", 0.7646, 0.9311, 0.8382], ["N", 0.8332, 0.1763, 0.9617], ["Mg", 0.4802, 0.9564, 0.8403], ["Al", 0.1826, 0.4933, 0.6664], ["O", 0.8217, 0.6616, 0.6426], ["O", 0.352, 0.8615, 0.7508], ["Mg", 0.5758, 0.7208, 0.8371], ["Mg", 0.7179, 0.3217, 0.7248], ["Mg", 0.5044, 0.6643, 0.9404], ["N", 0.8481, 0.4669, 0.8505], ["Mg", 0.4762, 0.0137, 0.7184], ["O", 0.4219, 0.7567, 0.8493], ["O", 0.6667, 0.4681, 0.7407], ["O", 0.205, 0.2274, 0.8455], ["O", 0.1545, 0.3488, 0.9623], ["Mg", 0.144, 0.7966, 0.7701], ["Mg", 0.7727, 0.0571, 0.8754], ["Mg", 0.1813, 0.0242, 0.9347], ["Al", 0.4348, 0.0143, 0.776], ["N", 0.3359, 0.4787, 0.878], ["Mg", 0.6492, 0.8112, 0.7254], ["O", 0.1832, 0.5018, 0.7518], ["Mg", 0.8344, 0.3318, 0.6672], ["Mg", 0.5076, 0.6772, 0.6685], ["Mg", 0.5053, 0.1828, 0.6686], ["O", 0.3262, 0.6622, 0.6435], ["Mg", 0.7485, 0.034, 0.7919], ["Al", 0.5185, 0.4991, 0.885], ["O", 0.4635, 0.7726, 0.9107], ["Mg", 0.0105, 0.4256, 0.7833], ["O", 0.4931, 0.3548, 0.686], ["O", 0.1317, 0.4314, 0.8267], ["O", 0.1618, 0.6122, 0.6962], ["Al", 0.8043, 0.6266, 0.7218], ["Mg", 0.1711, 0.0107, 0.6629], ["O", 0.65, 0.5973, 0.8584], ["Mg", 0.3372, 0.8354, 0.6674], ["O", 0.5537, 0.0061, 0.8005], ["O", 0.6637, 0.8401, 0.9625], ["Mg", 0.9383, 0.6471, 0.8231], ["N", 0.9631, 0.7694, 0.7437], ["O", 0.3403, 0.4968, 0.686], ["O", 0.1537, 0.6351, 0.8637], ["O", 0.3117, 0.9737, 0.8487], ["O", 0.9349, 0.2669, 0.8703], ["O", 0.5053, 0.0037, 0.6439], ["Mg", 0.3613, 0.4972, 0.7696], ["Al", 0.0647, 0.4503, 0.7213], ["O", 0.9948, 0.8425, 0.6837], ["Mg", 0.1818, 0.0161, 0.8282], ["N", 0.6906, 0.6743, 0.6938], ["Al", 0.3326, 0.3442, 0.6642], ["Al", 0.5331, 0.325, 0.7641], ["O", 0.3371, 0.1578, 0.9633], ["Mg", 0.4312, 0.1119, 0.8788], ["N", 0.8362, 0.1643, 0.6444], ["Al", 0.0116, 0.45, 0.8562], ["O", 0.1395, 0.1588, 0.9106], ["O", 0.8676, 0.2399, 0.8037], ["N", 0.3614, 0.3084, 0.749], ["Al", 0.9335, 0.9334, 0.7616], ["O", 0.3264, 0.6523, 0.9652], ["Al", 0.2582, 0.2734, 0.8848], ["N", 0.7883, 0.9697, 0.752], ["O", 0.6553, 0.335, 0.9648], ["O", 0.801, 0.991, 0.9149], ["O", 0.02, 0.3309, 0.6901], ["O", 0.9805, 0.7538, 0.9101], ["Mg", 0.9952, 0.1551, 0.9374], ["O", 0.3396, 0.1793, 0.6415], ["Al", 0.3217, 0.652, 0.885], ["O", 0.15, 0.8069, 0.9627], ["O", 0.1885, 0.5966, 0.9158], ["Mg", 0.2436, 0.6577, 0.8243], ["Al", 0.6706, 0.5054, 0.9442], ["Mg", 0.8385, 0.1361, 0.7233], ["Al", 0.0939, 0.9004, 0.717], ["Mg", 0.6221, 0.5183, 0.8168], ["N", 0.1699, 0.3375, 0.6429], ["N", 0.6689, 0.1606, 0.6948], ["O", 0.0112, 0.5037, 0.6436], ["O", 0.8224, 0.5109, 0.6915], ["O", 0.6697, 0.3524, 0.6432], ["N", 0.3179, 0.979, 0.9119], ["Mg", 0.3315, 0.8208, 0.9343], ["Al", 0.803, 0.3252, 0.9448], ["O", 0.7967, 0.7053, 0.8062], ["O", 0.5114, 0.8522, 0.6922], ["N", 0.9837, 0.4948, 0.9609], ["N", 0.2903, 0.0109, 0.7008], ["O", 0.6771, 0.8352, 0.6436], ["Mg", 0.8272, 0.6094, 0.8819], ["Al", 0.9846, 0.6646, 0.9435], ["Mg", 0.7137, 0.2719, 0.8227], ["O", 0.6285, 0.5992, 0.9158], ["O", 0.1829, 0.1913, 0.6856], ["O", 0.1039, 0.0511, 0.7376], ["Al", 0.0063, 0.1777, 0.6648], ["Al", 0.6795, 0.0252, 0.6693], ["Mg", 0.4905, 0.4906, 0.7181], ["O", 0.0865, 0.6395, 0.7975], ["O", 0.5111, 0.9868, 0.9628], ["Al", 0.8316, 0.8418, 0.6702], ["O", 0.8389, 0.0069, 0.6869], ["O", 0.902, 0.3511, 0.7409], ["O", 0.6245, 0.135, 0.8596], ["Al", 0.2951, 0.4249, 0.8373], ["O", 0.1728, 0.8316, 0.643], ["O", 0.7801, 0.4532, 0.9176], ["Al", 0.6674, 0.5092, 0.6672], ["Mg", 0.4775, 0.1304, 0.9394], ["Mg", 0.1596, 0.8392, 0.8797], ["O", 0.4453, 0.3052, 0.8876], ["Mg", 0.2057, 0.1432, 0.7754], ["Al", 0.685, 0.0183, 0.9406], ["Mg", 0.3343, 0.6888, 0.7302], ["O", 0.507, 0.5026, 0.6418], ["Mg", 0.831, 0.8305, 0.9353], ["O", 0.0064, 0.8366, 0.847], ["N", 0.4348, 0.5308, 0.8111], ["Al", 0.2739, 0.1743, 0.7177], ["Mg", 0.9969, 0.6635, 0.6667], ["N", 0.8273, 0.6612, 0.9622], ["Al", 0.158, 0.5087, 0.9487], ["N", 0.0142, 0.0252, 0.7992], ["O", 0.9948, 0.006, 0.6422], ["O", 0.6743, 0.1718, 0.9198], ["O", 0.9997, 0.9935, 0.9615]]}, "definitions": "The barrier for holes is the channel's valence edge less the insulator's, and that for electrons is the insulator's conduction edge less the channel's. By our own rule, the glass's valence edge passes over one filled level for every 20 anions, which in oxides usually puts it 0.2 to 0.7 eV under the highest, and with nitrogen can put it further. Its conduction edge passes over up to as many empty levels that are spread over fewer than ten atoms.", "run_times": ["r²SCAN and HSE06 on the channel's crystal (8 atoms): 8 s on 16 vCPUs (Intel Xeon).", "melt, quench and vibrations of the glass with PET-MAD, 6 runs (136 atoms): 2,741 to 2,899 s each on 4 vCPUs (AMD EPYC).", "r²SCAN relaxation of the glass in the DFT code, 6 runs (136 atoms): 230 to 442 s each on 16 vCPUs (Intel Xeon).", "levels of the glass in the DFT code, once with HSE06 and twice with dielectric-dependent PBE0, 6 runs (136 atoms): 457 to 921 s each on 16 vCPUs (Intel Xeon).", "melt and quench of the insulator on the channel with PET-MAD, 10 runs (304 atoms): 1,150 to 2,002 s each on 16 vCPUs (AMD EPYC).", "r²SCAN relaxation of the stack in the DFT code, 10 runs (400 atoms): 253 to 696 s each on 16 vCPUs (Intel Xeon)."]}